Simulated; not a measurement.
{"formula": "Na4Pu3HfS8", "space_group": "R-3m", "property": "Bader charges", "method": {"name": "r²SCAN, with Bader's analysis of the density", "program": "our DFT code", "known_error": "In our tests on over 100 crystals, our DFT code's and VASP's mean charges of an element differed by 0.01 e in the median, and by about 0.3 e at most, in perchlorates, where our DFT code's match a calculation with all the electrons."}, "notes": ["A Bader charge is not an oxidation state: in a salt it's usually smaller, and in an alloy it also counts how the atoms share the space.", "Our own script averages the atoms' charges, and gives any maximum of the density on a bond between two like atoms of a non-metal or metalloid to those atoms.", "Electrons between the atoms, as in an electride, count as an atom's unless the density has a maximum there.", "The values leave out spin–orbit coupling.", "The remaining notes are on the crystal's structure and ground state.", "A partly filled 5f shell has several states in r²SCAN, and a calculation can end in one that is up to 0.1 eV per atom above the lowest, with another gap and another ranking of the magnetic orders. In our tests, r²SCAN's volumes for metals with moments on plutonium ran from 6% too small to 10% too large.", "The ground state's moments on plutonium are the spins alone, without the orbital moments that spin–orbit coupling brings. The real moments on plutonium, and their order, may be quite different, and in many such metals they vanish.", "DFT can miss strong correlation in the 5f bands of plutonium, so the real states at the Fermi level may be quite different.", "r²SCAN can give a metal moments that are too large, or that the real one lacks, and can choose the wrong order."], "caution": "The crystal's structure or ground state is in some doubt; see the notes after the results.", "structure": {"cell": {"a": 8.009, "c": 19.781}, "sites": [["Na", "3a", 0, 0, 0], ["Na", "9e", 0.5, 0, 0], ["Pu", "9d", 0.5, 0, 0.5], ["Hf", "3b", 0, 0, 0.5], ["S", "6c", 0, 0, 0.246], ["S", "18h", 0.1543, 0.8457, 0.5746]], "relaxed_in": "r²SCAN", "starting_structure": "a calculated one from the Alexandria database"}, "values": {"mean_charges_e": {"Na": 0.87, "Pu": 1.71, "Hf": 2.23, "S": -1.35}, "mean_basin_volumes_Å3": {"Na": 9.5, "Pu": 20.8, "Hf": 12.9, "S": 31.7}}, "ground_state": {"method": "r²SCAN", "program": "our DFT code", "energy_above_hull_meV_per_atom": 18, "magnetic_order": "ferromagnetic", "kind_of_order_is_decided_in_this_method": false}, "notes_on_the_results": {"notes": ["The remaining notes are on the crystal's structure and ground state.", "The magnetic order is undecided, since the lowest states are too close to rank with confidence.", "Spin–orbit coupling takes the ground state's density of states at the Fermi level from 0.50 to 0.75 per eV per atom. So large a change may come from a sharp peak, and is then unreliable."]}, "run_times": {"this_property": ["Our DFT code, r²SCAN single point with Bader charges (16 atoms, 784 k-points, spin-polarised): 2.8 min on 16 vCPUs (Intel Xeon)."]}}